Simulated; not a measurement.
{"formula": "Au2InAl3", "space_group": "P-4m2", "property": "orbital make-up of the electronic states", "method": {"name": "r²SCAN, with Löwdin's projections of the states", "program": "our DFT code", "known_error": "In our tests on 61 crystals, our DFT code and VASP agreed within 0.05 eV on a centre and 1 point on a share nine times in ten, but another choice of orbitals often changes a share by 10 to 60% of itself, and typically moves a centre by 0.1 eV, or by 0.3 for an early metal's d and 0.7 for a metal's p."}, "notes": ["Our DFT code projects the states on free atoms' orbitals, made orthogonal by Löwdin's method, and our own script averages over energy, so counts and shares are approximate.", "A shell's centre is the mean energy of the middle 80% of its filled states, over all its element's atoms, and its marks are the means around their 10% and 90% points. Its count includes its share of the bonds, so a formally empty shell has one too.", "Energies are from the Fermi level, and states are counted down to −12 eV, or −17 for In 5s, In 5p and Al 3p. A shell may have gaps between its marks, so its centre is a mean and needn't be a level. Weight in a distant band can pull a mark far out, and the centre too.", "Densities of states are of both spins, and are converged to about 5%, except beside narrow peaks and in dips. Those at the Fermi level are averaged over about 0.1 eV, so beside a steep edge they take in its tail.", "The rest of the states lies in shells that aren't named, such as most elements' outer s, or in no orbital, as between the atoms. Most metals' empty p shells aren't projected on, so their neighbours' counts and shares take in part of that weight.", "These states are calculated without spin–orbit coupling, which would split Au 5d and In 5p."], "values": {"filled_shells": {"Au 5d": {"electrons_per_atom": 9.5, "centre_eV": -6.08, "lower_mark_eV": -7.1, "upper_mark_eV": -4.9}, "In 5s": {"electrons_per_atom": 1.1, "centre_eV": -6.24, "lower_mark_eV": -9.5, "upper_mark_eV": -1.9}, "In 5p": {"electrons_per_atom": 2.2, "centre_eV": -3.73, "lower_mark_eV": -8.0, "upper_mark_eV": -0.6}, "Al 3p": {"electrons_per_atom": 2.2, "centre_eV": -3.79, "lower_mark_eV": -8.1, "upper_mark_eV": -0.6}}, "states_at_the_fermi_level_per_eV_per_atom": 0.28, "mean_states_per_eV_per_atom_in_ranges_from_the_fermi_level": {"−1.5 to 0 eV": 0.34, "−0.3 to 0 eV": 0.3, "0 to 0.3 eV": 0.27, "0 to 1.5 eV": 0.21}, "shares_at_the_fermi_level_percent": {"Al 3p": 54, "In 5p": 19, "Au 5d": 6, "In 5s": 2, "the rest": 18}, "states_at_the_fermi_level_per_eV_per_atom_of_its_element": {"Au 5d": 0.05, "In 5s": 0.034, "In 5p": 0.32, "Al 3p": 0.3}}, "structure": {"cell": {"a": 4.343, "c": 6.176}, "sites": [["Au", "2g", 0, 0.5, 0.2701], ["In", "1a", 0, 0, 0], ["Al", "1b", 0.5, 0.5, 0], ["Al", "1c", 0.5, 0.5, 0.5], ["Al", "1d", 0, 0, 0.5]], "relaxed_in": "r²SCAN", "starting_structure": "a calculated one from the Open Quantum Materials Database"}, "ground_state": {"method": "r²SCAN", "program": "our DFT code", "energy_above_hull_meV_per_atom": 49, "magnetic_order": "none"}, "notes_on_the_results": {"notes": ["Within 1.5 eV of the Fermi level the density of states, per eV and atom and averaged over about 0.1 eV, is highest (0.37) at the lower end of that range. Within 1.5 eV of the Fermi level it is lowest (0.17) at +1.20 eV."]}, "run_times": {"this_property": ["Our DFT code, r²SCAN single point with density of states (6 atoms, 384 k-points, 2,475-point k-mesh for the density of states): 38 s on 4 vCPUs (AMD EPYC)."]}}